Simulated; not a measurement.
{"formula": "ZnNbF6", "space_group": "P312", "property": "relaxed structure and formation energy", "method": {"name": "r²SCAN", "program": "dft", "known_error": "On oxides and halides in our tests, it missed measured formation enthalpies by 0.07 eV per atom and volumes by 1% on average. Its competing phases and elements may have used any of our builds. Put on one zero, their energies agreed within 0.13 meV per atom in nine of ten, but about one magnetic run in fifty ended in another state."}, "notes": ["A learned potential took the relaxation's first steps, and DFT finished it. No distortion of lower symmetry was looked for, except any that an order of spins or orbitals brings, so the crystal may be unstable against one.", "The hull is built from a list of measured and predicted phases of these elements, in the same method. Most of those were relaxed by a learned potential and then loosely by DFT, which in a few left the potential's cell as it was.", "In our tests the cohesive energies of 22 transition metals missed by 0.4 eV per atom on average, and a compound carries its elements' errors in proportion.", "The formation energy is relative to hcp Zn, bcc Nb and F₂ molecules.", "Our list of phases has no other structure of this formula, so none was compared.", "Its gap is called direct or indirect in the zone of the magnetic cell, which is 4 times as large as the crystal's primitive cell and folds its bands.", "r²SCAN can choose the wrong magnetic order, or give one to a crystal that really has none."], "caution": "Some of these results are doubtful; see the notes after them.", "values": {"formation_energy_eV_per_atom": -2.988, "energy_above_hull_meV_per_atom": 29, "cohesive_energy_eV_per_atom": 4.63, "band_gap_eV": 0.8, "gap_is_direct": false, "least_direct_gap_eV": 0.84, "density_g_per_cm3": 4.36, "volume_Å3_per_atom": 12.97, "magnetic_order": "antiferromagnetic", "kind_of_order_is_decided_in_this_method": false, "net_moment_μB_per_formula_unit": 0.0, "dimensions_of_bonding": 3, "is_polar": false, "nearest_neighbours_Å": {"Nb–F": 1.99, "Zn–F": 2.03}, "neighbours": {"Zn": "6 F at 2.03 Å [ZnF₆ octahedron, angles 88 to 97°]", "Nb": "6 F at 1.99 Å [NbF₆ octahedron, angles 87 to 97°]", "F": "1 Nb at 1.99 Å and 1 Zn at 2.03 Å (Nb–F–Zn 139°)"}, "shortest_distances_of_other_pairs_Å": {"Zn–Nb": 3.75}, "lowest_mixture_of_other_formulas": [{"formula": "ZnNb2F12", "space_group": "P-1", "share_of_atoms": 0.562, "formation_energy_eV_per_atom": -3.214, "structure_is_by_analogy": true}, {"formula": "ZnF2", "space_group": "P4_2/mnm", "share_of_atoms": 0.263, "formation_energy_eV_per_atom": -2.591, "structure_is_from": "the Materials Project"}, {"formula": "Nb2F5", "space_group": "Im-3m", "share_of_atoms": 0.175, "formation_energy_eV_per_atom": -3.022, "structure_is_from": "the Materials Project"}], "energy_above_that_mixture_meV_per_atom": 29}, "structure": {"cell": {"a": 4.984, "c": 4.822}, "sites": [["Zn", "1a", 0, 0, 0], ["Nb", "1d", "1/3", "2/3", 0.5], ["F", "6l", 0.027, 0.3389, 0.2513]], "relaxed_in": "r²SCAN", "before_relaxation": {"source": "a calculated one from the Alexandria database", "space_group": "P312", "cell": {"a": 5.08, "c": 4.892}, "sites": [["Zn", "1a", 0, 0, 0], ["Nb", "1d", "1/3", "2/3", 0.5], ["F", "6l", 0.0269, 0.3399, 0.2515]]}}, "notes_on_the_results": {"notes": ["Through its 6 F, Zn shares corners with 6 Nb. Through its 6 F, Nb shares corners with 6 Zn.", "The magnetic order is undecided, since the lowest states are too close to rank with confidence.", "The gap depends on the order: in r²SCAN and on the same k-points, another state, with a net moment of 1.0 μB per formula unit, has a gap that is 0.17 eV narrower.", "In its magnetic order, a distortion strains the crystal by up to 3.0% and shifts atoms by up to 0.07 Å, which is averaged out in the structure that is given. Before that averaging, Nb has 6 F (2 at 1.96, 2 at 2.00 and 2 at 2.01 Å).", "Without a U, the gap in r²SCAN of a compound with moments on an open d shell can be several times too narrow."]}, "run_times": {"relaxation_and_ground_state": ["The learned potential PET-MAD, first guess at the structure, which DFT may not use (8 atoms): 13 s on 4 vCPUs (AMD EPYC).", "r²SCAN single point, 6 runs (spin-polarised): from 9 s (8 atoms, 5×5×5 k-mesh, light settings) to 24 s (8 atoms, 384 k-points, light settings) on 4 vCPUs (Intel Xeon), summing to 97 s.", "r²SCAN single point (8 atoms, 10×10×10 k-mesh, spin-polarised): 20 s on 16 vCPUs (AMD EPYC).", "r²SCAN relaxation (8 atoms, 8×8×8 k-mesh, spin-polarised, 5 steps): 40 s on 16 vCPUs (AMD EPYC).", "r²SCAN single point, 4 runs (8 atoms): from 6 s (6×6×6 k-mesh, light settings) to 30 s (360 k-points, spin-polarised) on 4 vCPUs, summing to 56 s.", "r²SCAN single point, 10 runs (spin-polarised): from 8 s (16 atoms, 108 k-points, light settings) to 42 s (32 atoms, 128 k-points) on 16 vCPUs (AMD EPYC), summing to 4.4 min.", "r²SCAN relaxation, 4 runs (spin-polarised): from 19 s (16 atoms, 96 k-points, 7 steps) to 87 s (32 atoms, 48 k-points, 13 steps) on 16 vCPUs (AMD EPYC), summing to 2.9 min.", "r²SCAN single point with band energies, 2 runs (32 atoms, 128 k-points, spin-polarised): 59 s (bands at 37 k-points) and 85 s (bands at 120 k-points) on 16 vCPUs (AMD EPYC).", "Together these used 3.0 vCPU-hours."]}}